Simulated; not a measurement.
{"formula": "Mg16AgAl12", "space_group": "R3m", "property": "plasma frequency and Fermi velocity", "method": {"name": "r²SCAN", "program": "The DFT code and BoltzTraP2 26.3.1", "known_error": "In our tests on 28 metals, its plasma frequencies missed the measured ones by 13% in the median and were mostly too high, most of all in the magnets Fe and FeSn, at 1.7 and 2.6 times the measured."}, "notes": ["BoltzTraP2 interpolated the bands from 2496 irreducible k-points. The sums over the Fermi surface are at 300 K, without spin–orbit coupling. The plasma frequency is Drude's, unscreened. All electrons are taken to have one mean free path λ, which isn't calculated. Correlations that make electrons heavier are left out."], "values": {"plasma_frequency_eV": 4.24, "rms_fermi_velocity_1e5_m_per_s": 6.53, "resistivity_times_mean_free_path_1e-16_ohm_m2": 19.4, "lowest_plasma_frequency_eV": 4.05, "highest_plasma_frequency_eV": 4.33, "resistivity_times_mean_free_path_along_best_axis_1e-16_ohm_m2": 18.8, "resistivity_times_mean_free_path_along_worst_axis_1e-16_ohm_m2": 20.5}, "structure": {"cell": {"a": 14.631, "c": 9.17}, "sites": [["Mg", "3a", 0, 0, 0], ["Mg", "9b", 0.0976, 0.9024, 0.4955], ["Mg", "9b", 0.1164, 0.8836, 0.8897], ["Mg", "9b", 0.2003, 0.7997, 0.1199], ["Mg", "18c", 0.0408, 0.3603, 0.3656], ["Ag", "3a", 0, 0, 0.3046], ["Al", "9b", 0.208, 0.792, 0.6102], ["Al", "9b", 0.2706, 0.7294, 0.3761], ["Al", "18c", 0.0007, 0.1848, 0.1867]], "relaxed_in": "r²SCAN", "starting_structure": "a calculated one from the Alexandria database"}, "ground_state": {"method": "r²SCAN", "program": "dft", "energy_above_hull_meV_per_atom": 18, "magnetic_order": "none"}, "notes_on_the_results": {"notes": ["The plasma frequency is 4.33 eV in the ab plane and 4.05 along c, with a root mean square of 4.24. On their own k-mesh, these sums have 0.31 states per eV and atom at the Fermi level.", "The resistivity times λ is 18.8 × 10⁻¹⁶ Ω m² in the ab plane and 20.5 along c, with a harmonic mean of 19.4.", "The remaining notes are on the crystal's structure and ground state.", "Another structure of this formula, one from the Materials Project in space group Cm, lies 12 meV per atom below the crystal."]}, "run_times": {"this_property": ["r²SCAN single point with band energies, 13 runs (29 atoms, 5×5×5 k-mesh): from 33 s (bands at 26 k-points) to 4.2 min (bands at 891 k-points) on 16 vCPUs, summing to 29 min.", "BoltzTraP2, band interpolation and Boltzmann transport, 6 runs (29 atoms): from 4 s (10 bands, 55 irreducible k-points) to 65 s (10 bands, 2,496 irreducible k-points) on 4 vCPUs (AMD EPYC), summing to 1.7 min.", "Together these used 7.7 vCPU-hours."]}}